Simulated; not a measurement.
{"formula": "In2O3", "space_group": "R-3c", "property": "Seebeck coefficient against doping and temperature", "of": {"carriers": "holes"}, "method": {"name": "Boltzmann equation at a constant relaxation time, on HSE06's bands with spin–orbit coupling, as our own script fitted them to its levels and r²SCAN's", "program": "The DFT code and BoltzTraP2 26.3.1"}, "notes": ["BoltzTraP2 interpolated the bands from 223 k-points that symmetry leaves distinct, and misses further points near the edges by about 3 meV.", "Each mass is that of one parabolic band with as many holes and the same conductivity or Seebeck coefficient.", "The values without an axis are for grains of all orientations side by side.", "While one sign of carrier conducts, the coefficient depends on how the relaxation time changes with energy, and not on its length. The second set of values has scattering in proportion to the density of states, which in doped crystals missed measurements by more, nearly always falling short, and sometimes had the wrong sign.", "Doping only moves the Fermi level in the static crystal's bands, which is crude at 10²¹ per cm³. Phonon drag and polarons are left out, and whether the crystal can be so doped or so heated isn't calculated.", "The remaining notes are on the crystal's structure and ground state.", "The measured crystal that matches it was made under high pressure, and may be only metastable at normal pressure.", "A real form can lie above another if it is made at high pressure or temperature. DFT can also misrank two forms, as r²SCAN puts rutile above anatase, and hcp Co above bcc.", "The gap of an oxide of Zn, Cd, In or tetravalent Sn in r²SCAN is often half the real one."], "caution": "Some of these results are doubtful; see the notes after them.", "values": {"net_doping_per_cm3": [1e+18, 1e+19, 1e+20, 1e+21], "seebeck_coefficient_microvolt_per_K": {"300 K": [820, 622, 424, 229], "600 K": [895, 697, 499, 302], "900 K": [937, 739, 540, 343]}, "seebeck_coefficient_with_scattering_by_density_of_states_microvolt_per_K": {"300 K": [780, 581, 384, 193], "600 K": [874, 676, 478, 283], "900 K": [936, 738, 540, 344]}, "seebeck_coefficient_by_axis_microvolt_per_K": {"a": {"300 K": [814, 616, 418, 223], "600 K": [891, 693, 495, 298], "900 K": [938, 740, 541, 344]}, "c": {"300 K": [829, 630, 432, 236], "600 K": [900, 702, 504, 306], "900 K": [936, 737, 539, 341]}}, "conductivity_over_relaxation_time_1e18_per_ohm_m_s": {"300 K": [0.0077, 0.077, 0.76, 7.2], "600 K": [0.0055, 0.055, 0.55, 5.4], "900 K": [0.0047, 0.047, 0.46, 4.6]}, "conductivity_over_relaxation_time_by_axis_1e18_per_ohm_m_s": {"a": {"300 K": [0.0066, 0.066, 0.66, 6.2], "600 K": [0.0046, 0.046, 0.46, 4.4], "900 K": [0.0038, 0.038, 0.38, 3.8]}, "c": {"300 K": [0.0097, 0.097, 0.97, 9.3], "600 K": [0.0074, 0.074, 0.74, 7.3], "900 K": [0.0063, 0.063, 0.63, 6.2]}}, "fermi_level_below_the_valence_band_top_eV": {"300 K": [-0.19, -0.13, -0.07, -0.01], "600 K": [-0.44, -0.32, -0.2, -0.08], "900 K": [-0.7, -0.52, -0.34, -0.16]}, "conductivity_mass_in_electron_masses": {"300 K": [3.7, 3.7, 3.7, 3.9], "600 K": [5.1, 5.1, 5.1, 5.2], "900 K": [6.1, 6.1, 6.1, 6.2]}, "seebeck_mass_in_electron_masses": {"300 K": [13, 13, 13, 12], "600 K": [11, 11, 11, 11], "900 K": [10, 10, 10, 10]}, "highest_power_factor_over_relaxation_time_1e10_W_per_m_K2_s": {"300 K": 38, "600 K": 49, "900 K": 54}, "doping_at_that_power_factor_per_cm3": {"300 K": 1e+21, "600 K": 1e+21, "900 K": 1e+21}, "seebeck_coefficient_at_that_power_factor_microvolt_per_K": {"300 K": 229, "600 K": 302, "900 K": 343}, "gap_of_these_bands_eV": 2.73}, "structure": {"cell": {"a": 5.508, "c": 14.561}, "sites": [["In", "12c", 0, 0, 0.143], ["O", "18e", 0.2966, 0, 0.25]], "relaxed_in": "r²SCAN", "starting_structure": "a measured one from the Crystallography Open Database"}, "ground_state": {"method": "r²SCAN", "program": "dft", "energy_above_hull_meV_per_atom": 21, "magnetic_order": "none"}, "notes_on_the_results": {"notes": ["The bands are r²SCAN's, corrected by a fit to HSE06's own levels at 54 k-points. Near the edges the fit misses a point that is left out of it by about 5 meV, on average.", "The bands have a gap of 2.73 eV, against a gap of 1.80 eV in r²SCAN with spin–orbit coupling.", "Within 0.3 eV of their top, the valence bands have maxima at a point near k = (0.21, 0.18, 0.07) (one valley), at Γ (one valley), at Γ (one valley, 0.02 eV lower), at the zone-boundary point k = (0, 0.5, 1) (3 valleys, 0.07 eV lower) and further off at other points. Here k is in the reciprocal axes of the conventional cell. Valleys with a barrier of under 15 meV between them count as one.", "The highest power factor is sought among the dopings of 10¹⁷ to 10²¹ per cm³ that give the coefficient the carriers' own sign, and leave the Fermi level within 0.5 eV of the gap. At 300, 600 and 900 K it is still rising at one of those limits.", "The remaining notes are on the crystal's structure and ground state.", "The crystal lies 21 meV per atom above another structure of this formula, a measured one (COD 2310009) in space group Ia-3."], "on_the_method": {"known_error": "In our only tests with gaps over 1 eV in r²SCAN, on three oxides and TiCoSb, whose gaps reach 2.2 eV, it fell short of all 14 measured coefficients, typically by a third."}}, "run_times": {"this_property": ["r²SCAN+SOC single point with band energies, 4 runs (10 atoms, 4×4×4 k-mesh): from 5 s (bands at 20 k-points) to 18 s (bands at 162 k-points) on 16 vCPUs (AMD EPYC), summing to 36 s.", "r²SCAN+SOC single point with band energies, 2 runs (10 atoms, 4×4×4 k-mesh): 10 s (bands at 6 k-points) and 11 s (bands at 7 k-points) on 4 vCPUs (AMD EPYC).", "Gaussian-process model of a hybrid's correction to the bands, 3 runs: 2 s each on 4 vCPUs (AMD EPYC), summing to 6 s.", "HSE06+SOC single point with band energies, 2 runs (10 atoms, 3×3×3 k-mesh, light settings): 37 s (bands at 20 k-points) and 76 s (bands at 28 k-points) on 16 vCPUs (AMD EPYC).", "BoltzTraP2, band interpolation and Boltzmann transport (10 atoms, 10 bands, 223 irreducible k-points): 7 s on 4 vCPUs (AMD EPYC).", "BoltzTraP2, band interpolation and search for valleys (10 atoms, 10 bands, 223 irreducible k-points): 4 s on 4 vCPUs (AMD EPYC).", "Together these used 42 vCPU-minutes."]}}